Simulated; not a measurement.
{"formula": "Fr4Mg3H10", "space_group": "Cmce", "property": "electric field gradients and quadrupole couplings", "method": {"name": "r²SCAN", "program": "dft", "known_error": "In our tests on 74 crystals, 83 quadrupole couplings of various elements lay typically 10% from the measured ones, and within 25% four times in five, though small ones can be far off."}, "notes": ["The gradients are for atoms at rest. Vzz is the tensor's principal value of largest size. A coupling is the size of eQVzz/h, for the isotope's tabulated quadrupole moment Q (Stone, IAEA, INDC(NDS)-0833, 2021). A site's number counts its element's sites in the structure's order.", "We haven't compared a gradient at Fr1 and Fr2 with measurement, so the known error doesn't cover it.", "Our tests had no ²H.", "The values leave out spin–orbit coupling.", "The remaining notes are on the crystal's structure and ground state.", "Nearly all the compounds of Fr from which the hull is built are copies of like elements' compounds, so a missing competing phase is likelier than usual.", "The gap in r²SCAN is typically 20 to 30% too narrow, by our tests."], "structure": {"cell": {"a": 6.329, "b": 15.003, "c": 13.873}, "sites": [["Fr", "8f", 0, 0.0506, 0.3604], ["Fr", "8f", 0, 0.2478, 0.1065], ["Mg", "4a", 0, 0, 0], ["Mg", "8f", 0, 0.1134, 0.844], ["H", "8e", 0.25, 0.3951, 0.25], ["H", "8f", 0, 0.0235, 0.1402], ["H", "8f", 0, 0.2391, 0.8517], ["H", "16g", 0.2027, 0.0925, 0.9592]], "relaxed_in": "r²SCAN", "starting_structure": "a guess, made by putting other elements into another crystal's structure, with its cell estimated from like compounds, by learned potentials and a fit to DFT's volumes"}, "values": {"sites": {"Fr1": {"Vzz_1e21_V_per_m2": 9.99, "asymmetry": 0.69}, "Fr2": {"Vzz_1e21_V_per_m2": 13.1, "asymmetry": 0.3}, "Mg1": {"Vzz_1e21_V_per_m2": -1.01, "asymmetry": 0.1, "Vzz_axis": "at 47° to the line to its nearest atom, an H", "isotope": "25Mg", "quadrupole_coupling_size_MHz": 4.85, "highest_NQR_line_MHz": 1.45}, "Mg2": {"Vzz_1e21_V_per_m2": -1.24, "asymmetry": 0.09, "Vzz_axis": "along b (towards a neighbouring H)", "isotope": "25Mg", "quadrupole_coupling_size_MHz": 5.94, "highest_NQR_line_MHz": 1.78}, "H1": {"Vzz_1e21_V_per_m2": 0.46, "asymmetry": 0.01, "isotope": "2H", "quadrupole_coupling_size_MHz": 0.032, "highest_NQR_line_MHz": 0.024}, "H2": {"Vzz_1e21_V_per_m2": -0.24, "asymmetry": 0.57, "isotope": "2H", "quadrupole_coupling_size_MHz": 0.017, "highest_NQR_line_MHz": 0.015}, "H3": {"Vzz_1e21_V_per_m2": 0.4, "asymmetry": 0.09, "isotope": "2H", "quadrupole_coupling_size_MHz": 0.027, "highest_NQR_line_MHz": 0.021}, "H4": {"Vzz_1e21_V_per_m2": -0.25, "asymmetry": 0.46, "isotope": "2H", "quadrupole_coupling_size_MHz": 0.017, "highest_NQR_line_MHz": 0.015}}}, "ground_state": {"method": "r²SCAN", "program": "dft", "energy_above_hull_meV_per_atom": 0, "magnetic_order": "none"}, "run_times": {"this_property": ["r²SCAN single point with electric field gradients (34 atoms, 81 k-points): 11 s on 16 vCPUs (AMD EPYC)."]}}